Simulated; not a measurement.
{"material": "amorphous ZrO₂", "defect": "Ir in place of Zr", "method": "These results are calculated by density functional theory, in the hybrid HSE06 unless a key names another functional. The film is modelled by 6 periodic cells, with no surface, which were chosen from 12 for a low energy and a wide gap. First the learned potential PET-MAD-S 1.6 quenched them from the melt at about 70 K/ps, with springs to keep hot anions from pairing. r²SCAN then aged each by keeping whichever of over 100 local disturbances lowered it, and r²SCAN+rVV10 relaxed it to zero stress. Plain r²SCAN then relaxed its atoms once more. Each site is a random Zr atom of a cell. The film only relaxes about the defect, and isn't melted or annealed with it, so an impurity that was there during growth may be bonded otherwise. Our plane-wave PAW DFT code relaxed each charge at fixed volume and spin, first in r²SCAN (500 eV) from distorted starts and from the neighbouring charges' structures, and then in HSE06 (450 eV) from the best of those, at Γ. Spin–orbit coupling and zero-point motion are left out. Charged cells have Kumagai and Oba's correction, and vertical levels that of Gake et al., both in our own code, with the film's dielectric constants from perturbation theory in r²SCAN, at Γ in one to three of its cells.", "known_error": "In our tests, mostly on vacancies, H and main-group guests in oxides and nitrides, a site's thermodynamic level in HSE06 moved by 0.05 eV in VASP at the same structures (root mean square), by 0.2 in a cell four times as large, and by 0.2 with 60% more starts, which moved a mean of six sites by 0.1. Most hardly moved, and a few by 1 eV or more. Those starts moved HSE06's vertical levels by 0.4 eV, and formation energies in both HSE06 and r²SCAN by 0.2, apart from two sites in Si₃N₄. Where we compared them, HSE06's gaps of such cells lay from about 1.5 eV under measured ones (SiO₂ and AlN) to about 1 over (Nb₂O₅), so whether a level near an edge is in a real film's gap isn't settled.", "check_against_measurements": "In HSE06, eleven vertical levels in amorphous oxides were 0.9 eV from measured absorption, photoemission and detrapping energies (root mean square), which misses our bar of 0.6, though an absorption also has the attraction that these leave out. The error in a change was 1.2 eV, against 2.1 for predicting none. HSE06's thermodynamic levels in two silicate glasses failed against redox potentials in melts: under 80% of pairs were in order, and changes were worse than predicting none. A melt compensates each charge and these cells don't, and the errors follow the defect's charge, by about 1 eV for each unit.", "definitions": "A level is the Fermi level at which two relaxed charges are equal in energy, whatever barrier lies between them. A vertical level keeps the atoms of its first charge, and has no attraction between electron and hole. Each method's edges are its own highest filled and lowest empty levels of the same cell with nothing added. They can be tail states, and they and the film's own traps can lie on the miscoordinated atoms that a fast quench leaves. U is the level at which a charge gains an electron less that at which it loses one. It is given only at sites where every carrier is on or beside the defect, and the spin on the Ir changes in both steps with no bond between anions made or broken, so its mean needn't be the difference of the mean levels. A carrier counts as spread if under about half of it lies in a sphere of 15 atoms' volume. So small a cell can't hold a shallow, hydrogen-like state. A state with no unpaired electron is spin-restricted. Each method has its own state of each charge, which is the lowest that it found, except that one with a spread carrier has to be 0.7 eV lower to count, and one with a carrier trapped elsewhere 0.5 eV. Charges that weren't tried can be lower, as the film itself can trap further carriers. A bond is any contact within 0.45 Å of the covalent radii's sum that no third atom bridges at over 80°. Formation energies have the Fermi level at the method's own valence edge, and exchange atoms with fcc Ir and ω-Zr. They leave out what the glass itself gained, where undoing the defect shows a gain. If the Ir held all the change, its formal valence would be the charge plus 4. An atom's spin or share is that in its Voronoi cell.", "charges_tried": ["+1", "0", "−1", "−2", "−3"], "site": "2 of 6", "place_angstrom": [5.25, 2.88, 7.09], "bonds_of_the_Zr_that_was_there_in_r2scan": "O at 1.96, O at 2.12, O at 2.13, O at 2.14, O at 2.17, O at 2.19 Å", "the_host_cells_atoms_by_number_of_bonds_in_r2scan": {"O": {"2": 3, "3": 43, "4": 26}, "Zr": {"5": 1, "6": 15, "7": 16, "8": 4}}, "structure_before_relaxing_made_from_the_r2scan_host": {"lattice_angstrom": [[10.861, 0.151, -0.11], [0.15, 10.76, 0.045], [-0.113, 0.045, 11.464]], "positions_angstrom": {"O1": [0.73, 4.31, 7.29], "O2": [6.19, 6.11, 2.67], "O3": [8.78, 1.59, 7.95], "O4": [4.35, 8.71, 2.46], "O5": [4.2, 3.57, 3.59], "O6": [9.13, 3.8, 9.23], "O7": [7.6, 9.47, 9.8], "O8": [1.07, 7.69, 3.89], "O9": [5.86, 8.81, 6.15], "O10": [7.68, 1.45, 10.52], "O11": [7.83, 4.8, 4.19], "O12": [6.76, 4.52, 10.33], "O13": [4.13, 9.44, 11.27], "O14": [4.54, 1.29, 11.32], "O15": [1.92, 7.58, 10.97], "O16": [0.41, 2.26, 9.18], "O17": [2.06, 2.89, 0.31], "O18": [6.11, 3.83, 1.19], "O19": [1.89, 5.22, 5.14], "O20": [6.24, 3.5, 5.52], "O21": [0.19, 0.56, 0.43], "O22": [4.6, 7.07, 7.99], "O23": [7.41, 7.14, 4.8], "O24": [0.77, 10.2, 3.79], "O25": [3.66, 10.44, 4.67], "O26": [0.07, 10.2, 6.84], "O27": [3.08, 10.4, 7.68], "O28": [3.69, 4.33, 6.91], "O29": [3.76, 1.9, 5.94], "O30": [10.2, -0.07, 9.42], "O31": [2.92, 2.02, 8.66], "O32": [1.68, 2.32, 4.25], "O33": [6.6, 6.89, 9.81], "O34": [0.8, 1.76, 6.66], "O35": [5.22, 6.02, 5.3], "O36": [10.17, 5.62, 4.28], "O37": [10.24, 1.79, 2.98], "O38": [8.07, 9.63, 7.39], "O39": [2.84, 6.3, 2.16], "O40": [9.06, 10.29, 1.9], "O41": [8.75, 6.04, 10.92], "O42": [6.71, 9.46, 3.83], "O43": [2.85, 5.44, 9.22], "O44": [2.15, 10.86, 10.16], "O45": [7.63, 2.49, 3.04], "O46": [9.8, 7.99, 6.16], "O47": [0.65, 5.04, 10.47], "O48": [8.58, 4.92, 1.79], "O49": [0.96, 8.74, 9.03], "O50": [7.55, 6.92, 7.42], "O51": [1.6, 6.89, 7.17], "O52": [6.26, 4.65, 7.89], "O53": [5.37, 1.07, 2.92], "O54": [9.03, 4.99, 6.86], "O55": [10.57, 6.73, 1.85], "O56": [10.1, 6.87, 8.51], "O57": [10.09, 3.06, 0.39], "O58": [6.09, 0.96, 6.67], "O59": [9.24, 8.35, 3.64], "O60": [0.41, 4.04, 2.4], "O61": [6.71, 10.44, 1.16], "O62": [7.72, 7.58, 1.28], "O63": [10.16, 8.82, 0.2], "O64": [8.83, 10.87, 4.72], "O65": [4.8, 6.33, 11.43], "O66": [9.67, 2.81, 5.3], "O67": [4.3, 3.73, 10.22], "O68": [3.55, 7.81, 4.91], "O69": [1.77, 8.99, 1.58], "O70": [2.76, 0.76, 2.15], "O71": [5.67, 1.89, 8.96], "O72": [5.43, 10.08, 8.53], "Zr73": [6.92, 5.76, 0.53], "Zr74": [5.48, 7.71, 4.08], "Zr75": [2.1, 3.29, 6.04], "Zr76": [3.45, 6.35, 6.39], "Zr77": [9.7, 1.86, 10.3], "Zr78": [2.2, 3.52, 9.95], "Zr79": [5.98, 2.73, 10.94], "Zr80": [10.01, 8.99, 7.95], "Zr81": [4.66, 10.47, 6.44], "Zr82": [8.51, 6.56, 3.11], "Zr83": [-0.11, 6.03, 6.3], "Zr84": [7.44, 0.43, 2.96], "Zr85": [0.94, 1.93, 1.68], "Zr86": [8.24, 5.58, 8.99], "Zr87": [4.92, 5.52, 9.45], "Zr88": [8.14, 9.26, 0.3], "Zr89": [8.09, 9.03, 5.37], "Zr90": [9.41, 3.56, 3.41], "Zr91": [4.7, 10.61, 1.38], "Zr92": [6.38, 8.25, 8.31], "Zr93": [7.22, 0.53, 8.55], "Zr94": [1.25, 6.65, 9.27], "Zr95": [7.05, 5.39, 6.02], "Zr96": [2.51, 9.1, 3.61], "Zr97": [10.63, 8.91, 2.32], "Zr98": [10.33, 5.08, 0.46], "Zr99": [10.6, 0.93, 4.9], "Zr100": [3.9, 0.38, 9.58], "Zr101": [9.94, 3.18, 7.4], "Zr102": [0.9, 9.53, 11.03], "Zr103": [3.56, 7.54, 0.77], "Zr104": [1.12, 0.43, 8.23], "Zr105": [6.09, 3.96, 3.24], "Zr106": [1.28, 5.77, 3.23], "Zr107": [3.61, 1.68, 3.81], "Ir108": [5.25, 2.88, 7.09]}}, "gap_in_hse06_ev": 5.35, "gap_in_r2scan_ev": 4.2, "levels": [{"charges": "+1/0", "above_valence_edge_in_hse06_ev": 1.76, "below_conduction_edge_in_hse06_ev": 3.59, "above_valence_edge_in_r2scan_ev": 1.2}, {"charges": "0/−1", "above_valence_edge_in_hse06_ev": 2.69, "below_conduction_edge_in_hse06_ev": 2.66, "above_valence_edge_in_r2scan_ev": 2.09}, {"charges": "−1/−2", "above_valence_edge_in_hse06_ev": 3.96, "below_conduction_edge_in_hse06_ev": 1.39, "above_valence_edge_in_r2scan_ev": 3.09}, {"charges": "−2/−3", "above_valence_edge_in_hse06_ev": 3.63, "below_conduction_edge_in_hse06_ev": 1.72, "above_valence_edge_in_r2scan_ev": 2.85}, {"charges": "−1/−3", "above_valence_edge_in_hse06_ev": 3.79, "below_conduction_edge_in_hse06_ev": 1.56, "above_valence_edge_in_r2scan_ev": 2.97}], "vertical_levels": [{"from_charge": "+1", "to_charge": "0", "above_valence_edge_in_hse06_ev": 2.65, "below_conduction_edge_in_hse06_ev": 2.69}, {"from_charge": "0", "to_charge": "+1", "above_valence_edge_in_hse06_ev": 0.91, "below_conduction_edge_in_hse06_ev": 4.44}, {"from_charge": "0", "to_charge": "−1", "above_valence_edge_in_hse06_ev": 3.61, "below_conduction_edge_in_hse06_ev": 1.73}, {"from_charge": "−1", "to_charge": "0", "above_valence_edge_in_hse06_ev": 1.78, "below_conduction_edge_in_hse06_ev": 3.57}, {"from_charge": "−2", "to_charge": "−1", "above_valence_edge_in_hse06_ev": 2.27, "below_conduction_edge_in_hse06_ev": 3.08}, {"from_charge": "−2", "to_charge": "−3", "above_valence_edge_in_hse06_ev": 5.04, "below_conduction_edge_in_hse06_ev": 0.31}, {"from_charge": "−3", "to_charge": "−2", "above_valence_edge_in_hse06_ev": 2.69, "below_conduction_edge_in_hse06_ev": 2.66}], "u_by_charge_in_hse06_ev": {"0": 0.92, "−1": 1.27, "−2": -0.33}, "states_in_hse06": [{"charge": "+1", "unpaired_electrons": 2, "carriers": "on or beside the defect", "lowest_of_the_charges_tried_at_fermi_levels": "below 1.76 eV", "formation_energy_in_r2scan_ev": 8.67, "correction_included_in_hse06_ev": 0.09, "bonds_of_the_added_Ir": "O at 1.85, O at 1.97, O at 1.98, O at 2.01, O at 2.02, O at 2.11 Å", "atoms_with_most_spin": [{"atom": "Ir108", "spin": 1.16}, {"atom": "O20", "spin": 0.3, "from_the_added_atom_angstrom": 1.9, "bonds": "Ir at 1.85, Zr at 2.17, Zr at 2.37 Å"}, {"atom": "O58", "spin": 0.11, "from_the_added_atom_angstrom": 2.0, "bonds": "Ir at 1.98, Zr at 2.15, Zr at 2.17 Å"}], "other_minima": [{"uncorrected_energy_over_this_in_hse06_ev": 0.1, "unpaired_electrons": 0}], "unpaired_electrons_tried_in_either_method": [0, 2, 4], "starts": {"HSE06": 3, "r²SCAN": 10}, "largest_force_ev_per_angstrom": 0.02, "relaxed_positions_of_atoms_that_moved_over_0.15_angstrom": {"O5": [4.25, 3.53, 3.43], "O10": [7.55, 1.52, 10.43], "O20": [6.08, 3.54, 5.45], "O27": [3.14, 10.55, 7.76], "O28": [3.92, 4.31, 7.04], "O29": [4.01, 1.9, 5.98], "O31": [2.55, 2.32, 8.3], "O32": [1.79, 2.31, 4.56], "O34": [0.61, 1.78, 6.69], "O52": [6.36, 4.44, 7.79], "O58": [6.22, 1.12, 6.71], "O71": [5.43, 1.87, 8.87], "Zr75": [2.16, 3.19, 6.38], "Zr79": [5.85, 2.77, 10.84], "Zr100": [3.92, 0.15, 9.7]}}, {"charge": "0", "unpaired_electrons": 1, "carriers": "on or beside the defect", "lowest_of_the_charges_tried_at_fermi_levels": "above 1.76 eV and below 2.69 eV", "formation_energy_in_r2scan_ev": 9.87, "bonds_of_the_added_Ir": "O at 1.86, O at 1.98, O at 2.04, O at 2.06, O at 2.15, O at 2.23 Å", "atoms_with_most_spin": [{"atom": "Ir108", "spin": 0.64}, {"atom": "O20", "spin": 0.23, "from_the_added_atom_angstrom": 1.9, "bonds": "Ir at 1.86, Zr at 2.15, Zr at 2.34 Å"}], "other_minima": [{"uncorrected_energy_over_this_in_hse06_ev": 0.97, "unpaired_electrons": 3}], "unpaired_electrons_tried_in_either_method": [1, 3, 5], "starts": {"HSE06": 2, "r²SCAN": 11}, "largest_force_ev_per_angstrom": 0.026, "relaxed_positions_of_atoms_that_moved_over_0.15_angstrom": {"O5": [4.24, 3.53, 3.44], "O10": [7.55, 1.53, 10.42], "O20": [6.07, 3.55, 5.45], "O27": [3.14, 10.57, 7.78], "O28": [3.93, 4.39, 7.08], "O29": [3.98, 1.88, 5.99], "O31": [2.56, 2.35, 8.3], "O32": [1.79, 2.33, 4.56], "O34": [0.63, 1.79, 6.69], "O52": [6.41, 4.56, 7.84], "O58": [6.24, 1.09, 6.7], "O71": [5.37, 1.76, 8.94], "Zr75": [2.19, 3.21, 6.39], "Zr79": [5.84, 2.74, 10.85], "Zr100": [3.95, 0.16, 9.7]}}, {"charge": "−1", "unpaired_electrons": 0, "carriers": "on or beside the defect", "lowest_of_the_charges_tried_at_fermi_levels": "above 2.69 eV and below 3.79 eV", "formation_energy_in_r2scan_ev": 11.95, "correction_included_in_hse06_ev": 0.06, "bonds_of_the_added_Ir": "O at 1.97, O at 2.00, O at 2.08, O at 2.12, O at 2.16, O at 2.31 Å", "other_minima": [{"uncorrected_energy_over_this_in_hse06_ev": 0.71, "unpaired_electrons": 2}], "unpaired_electrons_tried_in_either_method": [0, 2, 4], "starts": {"HSE06": 3, "r²SCAN": 13}, "largest_force_ev_per_angstrom": 0.006, "relaxed_positions_of_atoms_that_moved_over_0.15_angstrom": {"O5": [4.2, 3.54, 3.35], "O10": [7.56, 1.54, 10.42], "O20": [6.05, 3.63, 5.34], "O27": [3.14, 10.58, 7.79], "O28": [3.92, 4.46, 7.08], "O29": [3.99, 1.88, 5.98], "O31": [2.55, 2.36, 8.31], "O32": [1.81, 2.36, 4.58], "O34": [0.64, 1.79, 6.7], "O37": [10.39, 1.82, 3.03], "O52": [6.45, 4.58, 7.83], "O58": [6.27, 1.06, 6.69], "O71": [5.34, 1.69, 8.99], "Zr75": [2.24, 3.21, 6.42], "Zr79": [5.83, 2.72, 10.85], "Zr81": [4.72, 10.63, 6.5], "Zr87": [4.91, 5.42, 9.26], "Zr100": [3.96, 0.15, 9.71]}}, {"charge": "−2", "unpaired_electrons": 1, "carriers": "on or beside the defect", "formation_energy_in_r2scan_ev": 15.04, "correction_included_in_hse06_ev": 0.29, "bonds_of_the_added_Ir": "O at 2.00, O at 2.02, O at 2.09, O at 2.14, O at 2.45 Å", "atoms_with_most_spin": [{"atom": "Ir108", "spin": 0.8}], "unpaired_electrons_tried_in_either_method": [1, 3], "starts": {"HSE06": 2, "r²SCAN": 12}, "largest_force_ev_per_angstrom": 0.037, "relaxed_positions_of_atoms_that_moved_over_0.15_angstrom": {"O3": [8.91, 1.49, 7.99], "O5": [4.32, 3.58, 3.43], "O19": [1.87, 5.41, 5.2], "O27": [3.12, 10.53, 7.79], "O28": [3.64, 4.62, 7.11], "O29": [4.0, 1.87, 6.0], "O31": [2.61, 2.27, 8.38], "O32": [1.91, 2.57, 4.56], "O37": [10.47, 1.84, 3.08], "O43": [2.81, 5.51, 9.41], "O45": [7.77, 2.42, 3.0], "O58": [6.29, 0.8, 6.59], "O71": [5.48, 1.64, 8.99], "Zr75": [2.37, 3.18, 6.5], "Zr87": [4.89, 5.41, 9.25], "Zr100": [3.97, 0.18, 9.68], "Zr105": [6.21, 3.87, 3.18], "Zr107": [3.63, 1.81, 3.94], "Ir108": [5.96, 2.71, 7.2]}}, {"charge": "−3", "unpaired_electrons": 0, "carriers": "on or beside the defect", "lowest_of_the_charges_tried_at_fermi_levels": "above 3.79 eV", "formation_energy_in_r2scan_ev": 17.89, "correction_included_in_hse06_ev": 0.58, "bonds_of_the_added_Ir": "O at 1.98, O at 2.04, O at 2.06, O at 2.09 Å", "other_minima": [{"uncorrected_energy_over_this_in_hse06_ev": 0.2, "unpaired_electrons": 0}], "unpaired_electrons_tried_in_either_method": [0, 2, 4], "starts": {"HSE06": 2, "r²SCAN": 13}, "largest_force_ev_per_angstrom": 0.041, "relaxed_positions_of_atoms_that_moved_over_0.15_angstrom": {"O3": [9.07, 1.5, 8.03], "O5": [4.35, 3.55, 3.3], "O7": [8.08, 9.1, 9.69], "O13": [4.14, 9.31, 11.41], "O18": [6.25, 3.75, 1.12], "O20": [6.2, 3.58, 5.31], "O24": [0.77, 10.14, 3.97], "O26": [-0.03, 10.21, 6.98], "O28": [3.61, 4.52, 7.04], "O30": [10.28, -0.05, 9.55], "O31": [2.77, 2.11, 8.6], "O32": [1.91, 2.75, 4.23], "O37": [10.46, 1.79, 3.1], "O38": [8.02, 9.77, 7.32], "O43": [2.82, 5.51, 9.37], "O45": [7.78, 2.38, 3.02], "O46": [9.8, 8.01, 6.31], "O52": [6.31, 4.83, 7.88], "O56": [10.03, 6.91, 8.66], "O58": [6.09, 0.98, 6.42], "O72": [5.53, 10.19, 8.56], "Zr75": [2.26, 3.28, 6.18], "Zr80": [9.79, 9.0, 8.22], "Zr81": [4.61, 10.61, 6.37], "Zr93": [7.2, 0.84, 8.2], "Zr99": [10.5, 0.82, 5.04], "Zr100": [3.91, 0.61, 9.4], "Zr105": [6.26, 3.87, 3.19], "Ir108": [6.08, 2.88, 7.15]}}]}